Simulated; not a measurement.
{"formula": "Sr2CaGa", "space_group": "I-4", "property": "relaxed structure and formation energy", "method": {"name": "r²SCAN", "program": "dft", "known_error": "On alloys and other crystals with few anions or none in our tests, it missed measured formation enthalpies by 0.05 eV per atom and volumes by 1.5% on average. Its competing phases and elements may have used any of our builds. Put on one zero, their energies agreed within 0.13 meV per atom in nine of ten, but about one magnetic run in fifty ended in another state."}, "notes": ["The hull is built from a list of measured and predicted phases of these elements, in the same method. Most of those were relaxed by a learned potential and then loosely by DFT, which in a few left the potential's cell as it was.", "The states at the Fermi level are averaged over about 0.1 eV.", "A label such as Sr1 counts that element's sites, in the structure's order.", "The formation energy is relative to fcc Sr (ferromagnetic in r²SCAN, unlike the real metal; the moments lower that metal by about 8 meV per Sr atom), fcc Ca and α-Ga.", "Our list of phases has no other structure of this formula, so none was compared."], "caution": "Some of these results are doubtful; see the notes after them.", "values": {"formation_energy_eV_per_atom": -0.232, "energy_above_hull_meV_per_atom": 51, "cohesive_energy_eV_per_atom": 2.36, "band_gap_eV": 0.0, "states_at_fermi_level_per_eV_per_atom": 0.51, "unenhanced_sommerfeld_coefficient_mJ_per_K2_per_mol_of_atoms": 1.2, "density_g_per_cm3": 3.09, "volume_Å3_per_atom": 38.3, "magnetic_order": "ferromagnetic", "kind_of_order_is_decided_in_this_method": false, "net_moment_μB_per_formula_unit": 0.5, "dimensions_of_bonding": 3, "is_polar": false, "nearest_neighbours_Å": {"Ca–Ga": 3.22, "Sr–Ga": 3.3}, "neighbours": {"Sr1": "4 Ga at 3.39 to 3.61 Å, 3 Ca (1 at 3.68, 1 at 3.84 and 1 at 4.05 Å) and 7 Sr at 3.71 to 4.48 Å", "Sr2": "2 Ga at 3.30 and 3.45 Å, 5 Ca at 3.67 to 4.31 Å and 5 Sr at 3.96 to 4.38 Å", "Ca": "3 Ga (1 at 3.22, 1 at 3.43 and 1 at 3.49 Å), 7 Sr at 3.67 to 4.12 Å and 2 Ca at 4.15 Å", "Ga": "3 Ca (1 at 3.22, 1 at 3.43 and 1 at 3.49 Å) and 6 Sr at 3.30 to 3.61 Å"}, "lowest_mixture_of_other_formulas": [{"formula": "Ca28Ga11", "space_group": "Imm2", "share_of_atoms": 0.348, "formation_energy_eV_per_atom": -0.362, "structure_is_from": "the Materials Project"}, {"formula": "Sr", "share_of_atoms": 0.327}, {"formula": "Sr8Ga7", "space_group": "P2_13", "share_of_atoms": 0.325, "formation_energy_eV_per_atom": -0.481, "structure_is_from": "the Materials Project"}], "energy_above_that_mixture_meV_per_atom": 51}, "structure": {"cell": {"a": 13.366, "c": 6.86}, "sites": [["Sr", "8g", 0.0342, 0.1344, 0.2351], ["Sr", "8g", 0.0829, 0.6235, 0.9916], ["Ca", "8g", 0.1673, 0.7224, 0.5209], ["Ga", "8g", 0.0601, 0.2081, 0.7314]], "relaxed_in": "r²SCAN", "before_relaxation": {"source": "a calculated one from the Alexandria database", "space_group": "I-4", "cell": {"a": 13.414, "c": 6.84}, "sites": [["Sr", "8g", 0.0329, 0.136, 0.2344], ["Sr", "8g", 0.0844, 0.621, 0.9937], ["Ca", "8g", 0.1691, 0.7204, 0.5194], ["Ga", "8g", 0.0562, 0.2083, 0.7332]]}}, "notes_on_the_results": {"notes": ["DFT reaches this structure both by itself and after a learned potential has taken the relaxation's first steps. No distortion of lower symmetry was looked for, except any that an order of spins or orbitals brings, so the crystal may be unstable against one.", "The magnetic order is undecided, since the lowest states are too close to rank with confidence. DFT often gives a metal weak moments that the real one lacks, so this one's may not be real."]}, "run_times": {"relaxation_and_ground_state": ["The learned potential PET-MAD, first guess at the structure, which DFT may not use (16 atoms): 12 s on 4 vCPUs (AMD EPYC).", "r²SCAN single point, 3 runs (16 atoms): from 53 s (81 k-points, light settings) to 76 s (24 k-points, spin-polarised) on 4 vCPUs (Intel Xeon), summing to 3.4 min.", "r²SCAN single point, 11 runs (spin-polarised, light settings): from 32 s (16 atoms, 80 k-points) to 6.6 min (32 atoms, 48 k-points) on 16 vCPUs (Intel Xeon), summing to 26 min.", "r²SCAN relaxation, 10 runs: from 25 s (16 atoms, 160 k-points, 2 steps) to 11 min (32 atoms, 32 k-points, spin-polarised, 11 steps) on 16 vCPUs (Intel Xeon), summing to 42 min.", "r²SCAN single point with band energies, 3 runs (16 atoms, 160 k-points, spin-polarised): from 2.0 min (bands at 50 k-points) to 2.4 min (bands at 79 k-points) on 16 vCPUs (Intel Xeon), summing to 6.6 min.", "Together these used 20 vCPU-hours."]}}